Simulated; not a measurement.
{"formula": "BiSnSbO6", "space_group": "P-31c", "property": "point defect", "of": {"defect": "Sn on Bi's site"}, "method": {"name": "HSE06 supercell at one k-point, with the atoms held where r²SCAN left them after a search in PBEsol, and corrected for its size", "program": "VASP 6.6.1, with our DFT code for the band gap and the permittivities, and pydefect 0.10.1 for the correction"}, "notes": ["Charges from +1 to −1 were calculated, in a supercell of 72 atoms whose images lie 9.9 Å apart. There, at one mean-value k-point, away from Γ, VASP relaxed nine defect structures with PBEsol, and then, with r²SCAN, the best at each charge that the defect held. A relaxation stops, often at its first step in the second functional, once it is predicted to gain under 4 meV more in the first or 8 meV in the second, and that gain is counted. One that runs out of steps may have up to 50 meV left. The size correction (after Kumagai and Oba) uses a static permittivity of 23 to 24 by axis.", "Only the nearest neighbours are listed, so longer bonds may be left out.", "In such a compound of Bi, HSE06's gap may be too wide as well as too narrow, and the levels' depths err with it.", "The remaining notes are on the crystal's structure and ground state.", "With spin–orbit coupling a gap in r²SCAN is usually too narrow, so it needn't be nearer the real one than the gap without."], "structure": {"cell": {"a": 5.359, "c": 9.925}, "sites": [["Bi", "2b", 0, 0, 0], ["Sn", "2c", "1/3", "2/3", 0.25], ["Sb", "2d", "2/3", "1/3", 0.25], ["O", "12i", 0.0104, 0.3699, 0.6395]], "relaxed_in": "r²SCAN", "starting_structure": "a calculated one from the Alexandria database"}, "values": {"host_band_gap_eV": 3.44, "stable_charges": [1, -1], "transition_levels": [{"charges": "+1/-1", "above_valence_band_eV": 1.91, "below_conduction_band_eV": 1.53}]}, "ground_state": {"method": "r²SCAN", "program": "our DFT code", "energy_above_hull_meV_per_atom": 29, "magnetic_order": "none"}, "notes_on_the_results": {"notes": ["VASP then ran HSE06 on three of the defect's structures and on the perfect cell, with the atoms held. Those are the states that were stable in r²SCAN or might become so, and the hybrid hasn't tested any other charge. The valence-band top is the perfect cell's highest level, moved by r²SCAN's step from its k-point to the true top, and the gap of 3.4 eV is HSE06's by our DFT code. These values leave out spin–orbit coupling, which narrows the ground state's gap by 0.38 eV.", "As the Fermi level rises through the gap, the defect's charge goes from +1 to −1. (+1/−1) lies 1.91 eV above the valence-band top and 1.53 eV below the conduction-band bottom. It takes more than one electron at once (negative U), and there the charge 0 lies 0.11 eV higher.", "Counting from the valence-band top, the study from r²SCAN's energies, in the same gap, has (+1/−1) at 2.00 eV.", "At a charge of −1, it has 6 O at 2.42 to 2.46 Å, where Bi had 6 O at 2.40 Å. At a charge of +1, it has 6 O at 2.21 Å, where Bi had 6 O at 2.40 Å.", "The remaining notes are on the crystal's structure and ground state.", "Without spin–orbit coupling, a wide gap in r²SCAN of an oxide of Bi is typically within about 10% of the measured edge of absorption."], "on_the_method": {"known_error": "This sort of defect wasn't checked systematically, but donors' levels deeper than 0.1 eV were 0.3 eV from measured ones on average, and anion vacancies' 0.5 eV."}}, "run_times": {"this_property": ["Our DFT code, r²SCAN single point (18 atoms, 48 k-points): 13 s on 4 vCPUs (AMD EPYC).", "Our DFT code, HSE06 single point (18 atoms, 48 k-points): 42 s on 16 vCPUs (AMD EPYC).", "Our DFT code, r²SCAN single point with band energies (18 atoms, 75 k-points, bands at 4 k-points): 10 s on 4 vCPUs (AMD EPYC).", "Our DFT code, r²SCAN DFPT Γ-point phonons, permittivity and Born charges with their ground state (18 atoms, 48 k-points, further k-points of its own for the field's response): 47 s on 16 vCPUs (AMD EPYC).", "pydefect, finite-size charge corrections, 10 runs: 2 to 3 s each on 4 vCPUs (AMD EPYC), summing to 21 s.", "Its runs, timed or not, include those on the perfect crystal, and the semilocal search for the defect's structures."]}}